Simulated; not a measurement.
{"formula": "Pd8Al2Sb", "space_group": "C2/m", "property": "Mössbauer parameters", "of": {"nucleus": "121Sb"}, "method": {"name": "r²SCAN", "program": "dft", "known_error": "In our tests its isomer shifts missed 16 measured ones by 0.5 mm/s on average, and its quadrupole couplings missed 83 measured ones of various elements, three of them Sb's, by 10% in the median."}, "notes": ["The parameters are for atoms at rest. Velocities are for the γ ray of 37.13 keV. The coupling is eQVzz, for the ground level's tabulated quadrupole moment Q of −543 mb (Stone, IAEA, INDC(NDS)-0833, 2021).", "The isomer shift is against InSb, from the density at the nucleus by a straight line that is fitted to the measured shifts of 16 sites. In our tests that line put InSb itself at +0.47 mm/s, and not at zero. How well it ranks similar crystals hasn't been tested.", "Spin–orbit coupling is left out, which can move the gradients at and beside Sb. In our tests it moved some heavy elements' by next to nothing, and Bi's in Bi₂Se₃ by over half."], "structure": {"cell": {"a": 14.101, "b": 4.077, "c": 6.2, "beta": 108.82}, "sites": [["Pd", "4i", 0.1006, 0, 0.4699], ["Pd", "4i", 0.1753, 0, 0.9394], ["Pd", "4i", 0.323, 0, 0.7406], ["Pd", "4i", 0.4658, 0, 0.2545], ["Al", "4i", 0.299, 0, 0.3272], ["Sb", "2a", 0, 0, 0]], "relaxed_in": "r²SCAN", "starting_structure": "a calculated one from the Alexandria database"}, "values": {"sites": {"Sb": {"isomer_shift_mm_per_s": 1.43, "quadrupole_coupling_mm_per_s": 4.57, "Vzz_1e21_V_per_m2": -10.4, "asymmetry": 0.27, "Vzz_axis": "at 26° to its shortest bond (to Pd)"}}}, "ground_state": {"method": "r²SCAN", "program": "dft", "energy_above_hull_meV_per_atom": 27, "magnetic_order": "none"}, "notes_on_the_results": {"notes": ["By Löwdin's projections, Sb's valence shell holds 1.55 s and 3.25 p electrons, of which the p orbital along the axis of Vzz holds 1.11 electrons, and the two across it 1.07 each on average. These counts move charge from anions to cations, so they compare only between sites with like neighbours, and to about 0.03 electron. In our tests an imbalance of under 0.2 electron followed the gradient poorly. In a few test crystals an s electron was worth about −19 mm/s of shift, and a p electron +1."]}, "run_times": {"this_property": ["r²SCAN single point with electric field gradients, 2 runs (11 atoms): 12 s (560 k-points) and 29 s (1,296 k-points) on 16 vCPUs (AMD EPYC).", "r²SCAN single point (11 atoms, 560 k-points): 19 s on 16 vCPUs (AMD EPYC).", "Together these used 16 vCPU-minutes."]}}